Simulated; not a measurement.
{"formula": "SrAg6F8", "space_group": "R-3", "property": "Seebeck coefficient against doping and temperature", "of": {"carriers": "holes"}, "method": {"name": "Boltzmann equation at a constant relaxation time, on HSE06's bands with spin–orbit coupling, as our own script fitted them to its levels and r²SCAN's", "program": "The DFT code and BoltzTraP2 26.3.1", "known_error": "In our only tests with gaps over 1 eV in r²SCAN, on three oxides and TiCoSb, whose gaps reach 2.2 eV, it fell short of all 14 measured coefficients, typically by a third."}, "notes": ["BoltzTraP2 interpolated the bands from 75 k-points that symmetry leaves distinct, and misses further points near the edges by about 1 meV.", "Each mass is that of one parabolic band with as many holes and the same conductivity or Seebeck coefficient.", "The values without an axis are for grains of all orientations side by side.", "While one sign of carrier conducts, the coefficient depends on how the relaxation time changes with energy, and not on its length. The second set of values has scattering in proportion to the density of states, which in doped crystals missed measurements by more, nearly always falling short, and sometimes had the wrong sign.", "Doping only moves the Fermi level in the static crystal's bands, which is crude at 10²¹ per cm³. Phonon drag and polarons are left out, and whether the crystal can be so doped or so heated isn't calculated.", "The remaining notes are on the crystal's structure and ground state.", "r²SCAN puts Cu's and Ag's filled d levels too high, so such a compound's gap is typically 1 to 2 eV too narrow, and can close."], "caution": "Some of these results are doubtful; see the notes after them.", "values": {"net_doping_per_cm3": [1e+18, 1e+19, 1e+20, 1e+21], "seebeck_coefficient_microvolt_per_K": {"300 K": [779, 580, 382, 188], "600 K": [880, 682, 484, 290], "900 K": [931, 733, 534, 338]}, "seebeck_coefficient_with_scattering_by_density_of_states_microvolt_per_K": {"300 K": [721, 523, 326, 138], "600 K": [870, 672, 475, 288], "900 K": [945, 746, 549, 355]}, "seebeck_coefficient_by_axis_microvolt_per_K": {"a": {"300 K": [781, 583, 385, 191], "600 K": [886, 687, 489, 296], "900 K": [934, 736, 538, 341]}, "c": {"300 K": [771, 572, 374, 177], "600 K": [858, 660, 462, 267], "900 K": [916, 717, 519, 324]}}, "conductivity_over_relaxation_time_1e18_per_ohm_m_s": {"300 K": [0.00087, 0.0086, 0.085, 0.73], "600 K": [0.00052, 0.0052, 0.051, 0.49], "900 K": [0.00047, 0.0047, 0.047, 0.46]}, "conductivity_over_relaxation_time_by_axis_1e18_per_ohm_m_s": {"a": {"300 K": [0.001, 0.01, 0.1, 0.87], "600 K": [0.00063, 0.0063, 0.063, 0.6], "900 K": [0.00059, 0.0059, 0.059, 0.58]}, "c": {"300 K": [0.00055, 0.0054, 0.054, 0.46], "600 K": [0.00029, 0.0029, 0.028, 0.27], "900 K": [0.00024, 0.0024, 0.024, 0.23]}}, "fermi_level_below_the_valence_band_top_eV": {"300 K": [-0.19, -0.13, -0.07, 0.0], "600 K": [-0.43, -0.31, -0.19, -0.07], "900 K": [-0.68, -0.5, -0.33, -0.14]}, "conductivity_mass_in_electron_masses": {"300 K": [33, 33, 33, 39], "600 K": [55, 55, 55, 58], "900 K": [60, 60, 60, 61]}, "seebeck_mass_in_electron_masses": {"300 K": [9.1, 9.1, 9.1, 8.7], "600 K": [10, 10, 10, 10], "900 K": [9.9, 9.9, 9.9, 9.9]}, "highest_power_factor_over_relaxation_time_1e10_W_per_m_K2_s": {"300 K": 2.6, "600 K": 4.1, "900 K": 5.3}, "doping_at_that_power_factor_per_cm3": {"300 K": 9e+20, "600 K": 1e+21, "900 K": 1e+21}, "seebeck_coefficient_at_that_power_factor_microvolt_per_K": {"300 K": 194, "600 K": 290, "900 K": 338}, "gap_of_these_bands_eV": 2.39}, "structure": {"cell": {"a": 9.522, "c": 8.954}, "sites": [["Ag", "18f", 0.0041, 0.2192, 0.3805], ["Sr", "3a", 0, 0, 0], ["F", "6c", 0, 0, 0.2815], ["F", "18f", 0.0446, 0.7811, 0.101]], "relaxed_in": "r²SCAN", "starting_structure": "a calculated one from the Alexandria database"}, "ground_state": {"method": "r²SCAN", "program": "dft", "energy_above_hull_meV_per_atom": 58, "magnetic_order": "none"}, "notes_on_the_results": {"notes": ["The holes are so heavy that they may hop rather than move in bands, which the calculation assumes.", "The bands are r²SCAN's, corrected by a fit to HSE06's own levels at 36 k-points. Near the edges the fit misses a point that is left out of it by about 2 meV, on average.", "The bands have a gap of 2.39 eV, against a gap of 1.12 eV in r²SCAN with spin–orbit coupling.", "Within 0.3 eV of their top, the valence bands have maxima at the zone-boundary point k = (0, 1, 0.5) (one valley), at the zone-boundary point k = (0, 1, 0.5) (one valley, 0.08 eV lower), at a point near k = (0.07, 0.23, 0.18) (one valley, 0.18 eV lower) and at Γ (one valley, 0.25 eV lower). Here k is in the reciprocal axes of the conventional cell. Valleys with a barrier of under 15 meV between them count as one.", "The highest power factor is sought among the dopings of 10¹⁷ to 10²¹ per cm³ that give the coefficient the carriers' own sign, and leave the Fermi level within 0.5 eV of the gap. At 600 and 900 K it is still rising at one of those limits."]}, "run_times": {"this_property": ["r²SCAN+SOC single point with band energies, 4 runs (15 atoms, 54 k-points): from 9 s (bands at 15 k-points) to 35 s (bands at 68 k-points) on 16 vCPUs, summing to 70 s.", "Gaussian-process model of a hybrid's correction to the bands, 3 runs: 1 to 2 s each on 4 vCPUs (Intel Xeon), summing to 4 s.", "HSE06+SOC single point with band energies, 4 runs (15 atoms, 3×3×3 k-mesh, light settings): from 65 s to 2.2 min (both of those: bands at 9 k-points) on 32 vCPUs, summing to 7.3 min.", "BoltzTraP2, band interpolation and Boltzmann transport (15 atoms, 16 bands, 75 irreducible k-points): 6 s on 4 vCPUs (Intel Xeon).", "BoltzTraP2, band interpolation and search for valleys (15 atoms, 16 bands, 75 irreducible k-points): 2 s on 4 vCPUs (Intel Xeon).", "Together these used 4.2 vCPU-hours."]}}